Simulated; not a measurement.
{"formula": "Ni3In2Te2", "space_group": "R-3m", "property": "optical response and colour of a metal", "method": {"name": "r²SCAN", "program": "dft", "known_error": "In our tests on 21 metals, its reflectance near 633 nm missed the measured one by 4 percentage points in the median, but by 19 to 28 in copper, TiN and AuAl₂, and in an earlier test by 38 in VN."}, "notes": ["The spectrum is that of independent particles, without local fields or spin–orbit coupling. The free electrons' damping isn't calculated, but taken as 0.1 eV. The transitions between bands are smeared by 0.1 eV, and their lifetimes, which would smooth peaks and dips, are left out.", "A reflectance is a flat surface's at normal incidence, and the colour is that of its mirror reflection in daylight. They and ε are means over polarisations. The film is free-standing and has that mean ε, and the sunlight is AM1.5G. The sphere is far smaller than the wavelength, and a value for a range is a mean over photon energy. The dip is the lowest clear local minimum from 390 to 750 nm, and its place is only rough.", "These are the figures of the magnetic order that is given, and can change much with that order. The plasma energy and colour can be far off if the moments are false.", "The lowest plasmon is taken as the first energy at which ε₁ rises through zero with an ε₂ under 2, or under 5 if that zero is sharp. The strongest peak of energy loss can lie far higher. Over 8 eV ε₁ often grazes zero, so the plasmon can be many eV wide, and another zero could have counted. Its energy hasn't been tested against measurement."], "caution": "The crystal's structure or ground state is in some doubt; see the notes after the results.", "structure": {"cell": {"a": 5.471, "c": 15.558}, "sites": [["Ni", "9d", 0.5, 0, 0.5], ["In", "3a", 0, 0, 0], ["In", "3b", 0, 0, 0.5], ["Te", "6c", 0, 0, 0.286]], "relaxed_in": "r²SCAN", "starting_structure": "a calculated one from the Alexandria database"}, "values": {"unscreened_plasma_energy_of_free_electrons_eV": 3.41, "least_unscreened_plasma_energy_over_polarisations_eV": 2.89, "polarisation_of_plasmon_and_onset": "across c", "lowest_plasmon_eV": 14.78, "interband_onset_eV": null, "reflectance_percent": {"450 nm": 53, "550 nm": 48, "633 nm": 47, "650 nm": 47}, "permittivity_at_633_nm": {"ε1": 6.4, "ε2": 17}, "dip_in_reflectance": {"wavelength_nm": 390, "reflectance_percent": 46}, "interband_ε2": {"0.5 eV": 47, "0.75 eV": 34, "1 eV": 24, "1.25 eV": 19, "1.5 eV": 17, "2 eV": 17, "3 eV": 14, "5 eV": 11}, "colour_CIELAB": {"L*": 76, "a*": -2, "b*": -4, "C*": 4}, "sunlight_absorbed_by_an_opaque_piece_percent": 47, "daylight_through_a_10_nm_film_percent": 24, "width_of_hyperbolic_range_eV": 0.0, "absorption_of_a_small_sphere_in_water_um2_per_um3": {"400 to 700 nm": 14, "700 to 1350 nm": 6.0}, "mean_interband_ε2_from_800_to_2500_nm": 26}, "ground_state": {"method": "r²SCAN", "program": "dft", "energy_above_hull_meV_per_atom": 136, "magnetic_order": "ferromagnetic", "kind_of_order_is_decided_in_this_method": false}, "notes_on_the_results": {"notes": ["The free electrons' plasma energy is 3.41 eV (3.6 across c and 2.9 along c). The plasmon is given for light polarised across c, where the crystal conducts best. That polarisation's ε₁ first rises through zero at 1.61 eV, but with an ε₂ of 18 that is too damped to count as a plasmon. The lowest zero that is sharp, or has little loss, is the plasmon at 14.78 eV.", "Up to 8 eV, the mean ε₂ of the transitions between bands has local peaks of 23 at 2.5 eV and 11 at 5.1 eV. For light polarised across c, the ε₂ of the transitions between bands is already over 1 at 0.3 eV, the lowest energy that is looked at, so no onset is given. A clear window, in which it stays under 1 just above the plasmon, is looked for only where the plasmon lies under 5 eV.", "At 633 nm, depending on the polarisation, it reflects 49% across c and 44% along c, a contrast of 4 points by the unrounded values.", "The absorption of a small sphere of it in water has no strong, clear peak between 0.5 and 5 eV, but rises to 49 μm² per μm³ by 5 eV. The sphere's plasmon needs ε₁ near −3.5 and a small ε₂.", "From 3.91 eV to 5.15 eV, ε₁ is negative for one polarisation and positive for another, and that is the widest of several such stretches. But to count as hyperbolic it has to be larger in size than ε₂ in both, and no such range is 0.05 eV wide. Within that stretch it comes nearest at 4.89 eV, where ε is −2.1 + 9.5i across c and 2.8 + 13i along c.", "The remaining notes are on the crystal's structure and ground state.", "The magnetic order is undecided, since the lowest states are too close to rank with confidence. DFT often gives a metal weak moments that the real one lacks, so this one's may not be real."]}, "run_times": {"this_property": ["r²SCAN single point with independent-particle optics (7 atoms, 9×9×9 k-mesh, 114 bands, k·p interpolation between the k-points, spin-polarised): 2.9 min on 4 vCPUs (Intel Xeon)."]}}